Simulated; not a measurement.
{"material": "amorphous Zr₀.₆Y₀.₄O₁.₈ on 4H-SiC", "family": "amorphous insulators on GaN and silicon carbide", "design": {"channel": "4H-SiC", "host": "Zr", "guest": "Y", "share": 0.4, "nitrogen": 0}, "what": "one periodic stack of amorphous Zr₀.₆Y₀.₄O₁.₈ and 4H-SiC(0001), with two interfaces", "formula": "Y14Zr21C120H24O75Si120", "method": "Quenched from the melt with the learned potential PET-MAD, and partly relaxed in r²SCAN with the channel's inner planes held. The barriers use this stack's line-up, HSE06 edges for the channel, and dielectric-dependent PBE0 edges for the vibrating glass. The channel is two mirrored halves, whose backs are capped with hydrogen and face each other across a gap.", "check_against_measurements": {"summary": "Barriers for holes were compared with 18 photoemission values from three groups, mostly of simple oxides on GaN. A change of insulator within one group's values was 0.63 eV off, against 1.03 eV for predicting no change, but among the metal oxides alone it was hardly better than predicting no change. Barriers for electrons failed the same check (1.6 eV off, no better than no change), and oxynitrides, the interface's own dipole and the other properties are unchecked.", "properties": {"barrier for holes": {"bar": "missed, with an error in a change of 0.63 eV, where 0.5 was allowed and predicting no change gives 1.03", "least_change_taken_as_resolved": "0.65 eV"}}, "failed": {"barrier for electrons": "an error in a change of 1.63 eV, against a bar of 0.50 and 1.60 for predicting no change"}}, "known_limit": "Against 12 measured cases on GaN and SiC, ten of this method's conduction edges were within about 0.8 eV, as often high as low. MgO's was about 3 eV too low, and that of an oxide of Al and Ti 1.5 eV too high. So a change in the barrier for electrons between insulators was no better than predicting none.", "caveats": ["By our own rule, a cell is partly crystallised if its cations' strongest Bragg peak is over half a perfect crystal's. Glassy ones have 0.15 to 0.4 of it, and some lie between.", "The hybrid's gaps of these glasses can miss those of real films by about 2 eV either way. Silica's is 9.9 eV against a measured 8.9 (Afanas'ev and Stesmans, 2000), and MgO's barriers on GaN are 2.3 eV for holes and 0.1 for electrons, against a measured 1.2 and 2.8 (Supardan and colleagues, 2019)."], "quench_ps": 13.8, "partly_crystallised": false, "strongest_bragg_peak_of_the_cations": 0.407, "barriers_ev": {"electrons": 0.313, "holes": 2.24}, "r2scan_gap_at_one_k_point_ev": 2.308, "largest_force_left_ev_angstrom": 0.051, "structure_from_learned_potential": {"lattice_angstrom": [[9.228, 5.328, 0.0], [-9.228, 5.328, 0.0], [0.0, 0.0, 44.777]], "sites_fractional": [["Si", 0.998, 0.4993, 0.6107], ["Si", 0.1633, 0.8307, 0.6121], ["Si", 0.0002, 0.0027, 0.6123], ["Si", 0.1656, 0.3344, 0.6129], ["Si", 0.332, 0.662, 0.6123], ["Si", 0.3377, 0.1701, 0.6142], ["Si", 0.4995, 0.5034, 0.6125], ["Si", 0.6687, 0.8366, 0.6118], ["Si", 0.4936, 0.9922, 0.6147], ["Si", 0.667, 0.3343, 0.6103], ["Si", 0.8335, 0.6689, 0.6114], ["Si", 0.8284, 0.1671, 0.6103], ["C", 0.1665, 0.6657, 0.5983], ["C", 0.3315, 0.9995, 0.5996], ["C", 0.1692, 0.1686, 0.5996], ["C", 0.3317, 0.4981, 0.5978], ["C", 0.4985, 0.8308, 0.5987], ["C", 0.5001, 0.3357, 0.5983], ["C", 0.6669, 0.6691, 0.5983], ["C", 0.8336, 0.0021, 0.5976], ["C", 0.6595, 0.1624, 0.5981], ["C", 0.8335, 0.5016, 0.5971], ["C", 0.0001, 0.8356, 0.598], ["C", 0.9984, 0.3329, 0.5978], ["Si", 0.1668, 0.6666, 0.5558], ["Si", 0.3333, 0.0002, 0.5567], ["Si", 0.1676, 0.1671, 0.5565], ["Si", 0.333, 0.4996, 0.5559], ["Si", 0.4996, 0.833, 0.5562], ["Si", 0.4994, 0.3335, 0.556], ["Si", 0.6665, 0.6671, 0.5559], ["Si", 0.8333, 0.0002, 0.5556], ["Si", 0.6645, 0.1651, 0.5559], ["Si", 0.8334, 0.5004, 0.5553], ["Si", 0.0002, 0.8341, 0.5558], ["Si", 0.0, 0.3333, 0.5556], ["C", 0.1667, 0.5, 0.5419], ["C", 0.3333, 0.8333, 0.5419], ["C", 0.1667, 1.0, 0.5419], ["C", 0.3333, 0.3333, 0.5419], ["C", 0.5, 0.6667, 0.5419], ["C", 0.5, 0.1667, 0.5419], ["C", 0.6667, 0.5, 0.5419], ["C", 0.8333, 0.8333, 0.5419], ["C", 0.6667, 1.0, 0.5419], ["C", 0.8333, 0.3333, 0.5419], ["C", 0.0, 0.6667, 0.5419], ["C", 0.0, 0.1667, 0.5419], ["Si", 0.1667, 0.5, 0.4996], ["Si", 0.3333, 0.8333, 0.4996], ["Si", 0.1667, 1.0, 0.4996], ["Si", 0.3333, 0.3333, 0.4996], ["Si", 0.5, 0.6667, 0.4996], ["Si", 0.5, 0.1667, 0.4996], ["Si", 0.6667, 0.5, 0.4996], ["Si", 0.8333, 0.8333, 0.4996], ["Si", 0.6667, 1.0, 0.4996], ["Si", 0.8333, 0.3333, 0.4996], ["Si", 0.0, 0.6667, 0.4996], ["Si", 0.0, 0.1667, 0.4996], ["C", 0.1667, 0.6667, 0.4855], ["C", 0.3333, 0.0, 0.4855], ["C", 0.1667, 0.1667, 0.4855], ["C", 0.3333, 0.5, 0.4855], ["C", 0.5, 0.8333, 0.4855], ["C", 0.5, 0.3333, 0.4855], ["C", 0.6667, 0.6667, 0.4855], ["C", 0.8333, 0.0, 0.4855], ["C", 0.6667, 0.1667, 0.4855], ["C", 0.8333, 0.5, 0.4855], ["C", 0.0, 0.8333, 0.4855], ["C", 0.0, 0.3333, 0.4855], ["Si", 0.1667, 0.6667, 0.4433], ["Si", 0.3333, 0.0, 0.4433], ["Si", 0.1667, 0.1667, 0.4433], ["Si", 0.3333, 0.5, 0.4433], ["Si", 0.5, 0.8333, 0.4433], ["Si", 0.5, 0.3333, 0.4433], ["Si", 0.6667, 0.6667, 0.4433], ["Si", 0.8333, 0.0, 0.4433], ["Si", 0.6667, 0.1667, 0.4433], ["Si", 0.8333, 0.5, 0.4433], ["Si", 0.0, 0.8333, 0.4433], ["Si", 0.0, 0.3333, 0.4433], ["C", 1.0, 0.5, 0.4294], ["C", 0.1667, 0.8333, 0.4294], ["C", 0.0, 0.0, 0.4294], ["C", 0.1667, 0.3333, 0.4294], ["C", 0.3333, 0.6667, 0.4294], ["C", 0.3333, 0.1667, 0.4294], ["C", 0.5, 0.5, 0.4294], ["C", 0.6667, 0.8333, 0.4294], ["C", 0.5, 1.0, 0.4294], ["C", 0.6667, 0.3333, 0.4294], ["C", 0.8333, 0.6667, 0.4294], ["C", 0.8333, 0.1667, 0.4294], ["Si", 1.0, 0.5, 0.3871], ["Si", 0.1667, 0.8333, 0.3871], ["Si", 0.0, 0.0, 0.3871], ["Si", 0.1667, 0.3333, 0.3871], ["Si", 0.3333, 0.6667, 0.3871], ["Si", 0.3333, 0.1667, 0.3871], ["Si", 0.5, 0.5, 0.3871], ["Si", 0.6667, 0.8333, 0.3871], ["Si", 0.5, 1.0, 0.3871], ["Si", 0.6667, 0.3333, 0.3871], ["Si", 0.8333, 0.6667, 0.3871], ["Si", 0.8333, 0.1667, 0.3871], ["C", 0.1667, 0.6667, 0.373], ["C", 0.3333, 0.0, 0.373], ["C", 0.1667, 0.1667, 0.373], ["C", 0.3333, 0.5, 0.373], ["C", 0.5, 0.8333, 0.373], ["C", 0.5, 0.3333, 0.373], ["C", 0.6667, 0.6667, 0.373], ["C", 0.8333, 0.0, 0.373], ["C", 0.6667, 0.1667, 0.373], ["C", 0.8333, 0.5, 0.373], ["C", 0.0, 0.8333, 0.373], ["C", 0.0, 0.3333, 0.373], ["H", 0.1667, 0.6667, 0.3491], ["H", 0.3333, 0.0, 0.3491], ["H", 0.1667, 0.1667, 0.3491], ["H", 0.3333, 0.5, 0.3491], ["H", 0.5, 0.8333, 0.3491], ["H", 0.5, 0.3333, 0.3491], ["H", 0.6667, 0.6667, 0.3491], ["H", 0.8333, 0.0, 0.3491], ["H", 0.6667, 0.1667, 0.3491], ["H", 0.8333, 0.5, 0.3491], ["H", 0.0, 0.8333, 0.3491], ["H", 0.0, 0.3333, 0.3491], ["Si", 0.0018, 0.5077, 0.9995], ["Si", 0.1664, 0.8373, 0.0009], ["Si", 0.0005, 0.0037, 0.0013], ["Si", 0.159, 0.3335, 0.9998], ["Si", 0.3281, 0.666, 0.9996], ["Si", 0.3324, 0.1703, 0.9985], ["Si", 0.4959, 0.5017, 0.9983], ["Si", 0.6665, 0.8376, 0.0001], ["Si", 0.4969, 0.9981, 0.9996], ["Si", 0.6659, 0.3342, 0.9994], ["Si", 0.8313, 0.6693, 0.9988], ["Si", 0.8314, 0.1726, 0.9991], ["C", 0.1653, 0.6698, 0.0146], ["C", 0.3336, 0.0037, 0.0136], ["C", 0.1661, 0.1699, 0.0141], ["C", 0.3292, 0.4992, 0.0132], ["C", 0.4976, 0.8328, 0.0137], ["C", 0.5001, 0.3365, 0.013], ["C", 0.6649, 0.6686, 0.0131], ["C", 0.833, 0.0057, 0.0135], ["C", 0.6639, 0.1669, 0.0135], ["C", 0.8325, 0.5031, 0.0128], ["C", 0.997, 0.8344, 0.014], ["C", 0.9957, 0.3377, 0.0138], ["Si", 0.1664, 0.6669, 0.0564], ["Si", 0.3337, 0.001, 0.0559], ["Si", 0.167, 0.1675, 0.0561], ["Si", 0.3328, 0.4996, 0.0557], ["Si", 0.4994, 0.833, 0.056], ["Si", 0.4999, 0.3339, 0.0556], ["Si", 0.6663, 0.6666, 0.0557], ["Si", 0.8332, 0.0014, 0.0561], ["Si", 0.6662, 0.1666, 0.056], ["Si", 0.8332, 0.5007, 0.0558], ["Si", 0.9991, 0.8331, 0.0563], ["Si", 0.9992, 0.3342, 0.0561], ["C", 0.1667, 0.5, 0.0702], ["C", 0.3333, 0.8333, 0.0702], ["C", 0.1667, 1.0, 0.0702], ["C", 0.3333, 0.3333, 0.0702], ["C", 0.5, 0.6667, 0.0702], ["C", 0.5, 0.1667, 0.0702], ["C", 0.6667, 0.5, 0.0702], ["C", 0.8333, 0.8333, 0.0702], ["C", 0.6667, 1.0, 0.0702], ["C", 0.8333, 0.3333, 0.0702], ["C", 0.0, 0.6667, 0.0702], ["C", 0.0, 0.1667, 0.0702], ["Si", 0.1667, 0.5, 0.1125], ["Si", 0.3333, 0.8333, 0.1125], ["Si", 0.1667, 1.0, 0.1125], ["Si", 0.3333, 0.3333, 0.1125], ["Si", 0.5, 0.6667, 0.1125], ["Si", 0.5, 0.1667, 0.1125], ["Si", 0.6667, 0.5, 0.1125], ["Si", 0.8333, 0.8333, 0.1125], ["Si", 0.6667, 1.0, 0.1125], ["Si", 0.8333, 0.3333, 0.1125], ["Si", 0.0, 0.6667, 0.1125], ["Si", 0.0, 0.1667, 0.1125], ["C", 0.1667, 0.6667, 0.1265], ["C", 0.3333, 0.0, 0.1265], ["C", 0.1667, 0.1667, 0.1265], ["C", 0.3333, 0.5, 0.1265], ["C", 0.5, 0.8333, 0.1265], ["C", 0.5, 0.3333, 0.1265], ["C", 0.6667, 0.6667, 0.1265], ["C", 0.8333, 0.0, 0.1265], ["C", 0.6667, 0.1667, 0.1265], ["C", 0.8333, 0.5, 0.1265], ["C", 0.0, 0.8333, 0.1265], ["C", 0.0, 0.3333, 0.1265], ["Si", 0.1667, 0.6667, 0.1687], ["Si", 0.3333, 0.0, 0.1687], ["Si", 0.1667, 0.1667, 0.1687], ["Si", 0.3333, 0.5, 0.1687], ["Si", 0.5, 0.8333, 0.1687], ["Si", 0.5, 0.3333, 0.1687], ["Si", 0.6667, 0.6667, 0.1687], ["Si", 0.8333, 0.0, 0.1687], ["Si", 0.6667, 0.1667, 0.1687], ["Si", 0.8333, 0.5, 0.1687], ["Si", 0.0, 0.8333, 0.1687], ["Si", 0.0, 0.3333, 0.1687], ["C", 1.0, 0.5, 0.1826], ["C", 0.1667, 0.8333, 0.1826], ["C", 0.0, 0.0, 0.1826], ["C", 0.1667, 0.3333, 0.1826], ["C", 0.3333, 0.6667, 0.1826], ["C", 0.3333, 0.1667, 0.1826], ["C", 0.5, 0.5, 0.1826], ["C", 0.6667, 0.8333, 0.1826], ["C", 0.5, 1.0, 0.1826], ["C", 0.6667, 0.3333, 0.1826], ["C", 0.8333, 0.6667, 0.1826], ["C", 0.8333, 0.1667, 0.1826], ["Si", 1.0, 0.5, 0.2249], ["Si", 0.1667, 0.8333, 0.2249], ["Si", 0.0, 0.0, 0.2249], ["Si", 0.1667, 0.3333, 0.2249], ["Si", 0.3333, 0.6667, 0.2249], ["Si", 0.3333, 0.1667, 0.2249], ["Si", 0.5, 0.5, 0.2249], ["Si", 0.6667, 0.8333, 0.2249], ["Si", 0.5, 1.0, 0.2249], ["Si", 0.6667, 0.3333, 0.2249], ["Si", 0.8333, 0.6667, 0.2249], ["Si", 0.8333, 0.1667, 0.2249], ["C", 0.1667, 0.6667, 0.239], ["C", 0.3333, 0.0, 0.239], ["C", 0.1667, 0.1667, 0.239], ["C", 0.3333, 0.5, 0.239], ["C", 0.5, 0.8333, 0.239], ["C", 0.5, 0.3333, 0.239], ["C", 0.6667, 0.6667, 0.239], ["C", 0.8333, 0.0, 0.239], ["C", 0.6667, 0.1667, 0.239], ["C", 0.8333, 0.5, 0.239], ["C", 0.0, 0.8333, 0.239], ["C", 0.0, 0.3333, 0.239], ["H", 0.1667, 0.6667, 0.2629], ["H", 0.3333, 0.0, 0.2629], ["H", 0.1667, 0.1667, 0.2629], ["H", 0.3333, 0.5, 0.2629], ["H", 0.5, 0.8333, 0.2629], ["H", 0.5, 0.3333, 0.2629], ["H", 0.6667, 0.6667, 0.2629], ["H", 0.8333, 0.0, 0.2629], ["H", 0.6667, 0.1667, 0.2629], ["H", 0.8333, 0.5, 0.2629], ["H", 0.0, 0.8333, 0.2629], ["H", 0.0, 0.3333, 0.2629], ["O", 0.6835, 0.4872, 0.7883], ["Zr", 0.4473, 0.2094, 0.8706], ["O", 0.474, 0.9652, 0.6511], ["Zr", 0.8523, 0.0276, 0.6765], ["O", 0.2303, 0.0967, 0.716], ["Y", 0.3115, 0.9871, 0.681], ["O", 0.6503, 0.303, 0.8473], ["O", 0.1158, 0.5477, 0.7643], ["O", 0.6725, 0.3311, 0.9623], ["O", 0.6585, 0.7145, 0.9144], ["O", 0.8951, 0.9404, 0.7124], ["O", 0.092, 0.8094, 0.7065], ["Zr", 0.6015, 0.0934, 0.738], ["O", 0.974, 0.2952, 0.7936], ["O", 0.3587, 0.1786, 0.6511], ["O", 0.2394, 0.1574, 0.8874], ["Zr", 0.6105, 0.6718, 0.8684], ["Zr", 0.5061, 0.7739, 0.6815], ["O", 0.6733, 0.5228, 0.8823], ["O", 0.3094, 0.675, 0.7033], ["O", 0.3185, 0.664, 0.9636], ["O", 0.1645, 0.5587, 0.8548], ["O", 0.9996, 0.0027, 0.9644], ["O", 0.7764, 0.5078, 0.6977], ["O", 0.5128, 0.8118, 0.7583], ["O", 0.1584, 0.867, 0.7669], ["O", 0.5458, 0.2421, 0.9101], ["O", 0.7847, 0.8964, 0.7884], ["Y", 0.6437, 0.4853, 0.9328], ["O", 0.9176, 0.7044, 0.8497], ["O", 0.5018, 0.5107, 0.6488], ["O", 0.0702, 0.1226, 0.7608], ["O", 0.5933, 0.6953, 0.7088], ["O", 0.4089, 0.6233, 0.8829], ["Y", 0.283, 0.7564, 0.7479], ["O", 0.8454, 0.6735, 0.6477], ["O", 0.9226, 0.032, 0.9067], ["O", 0.1284, 0.3205, 0.9637], ["Zr", 0.8096, 0.3171, 0.6793], ["O", 0.7577, 0.0905, 0.8267], ["Y", 0.5379, 0.3791, 0.6785], ["Zr", 0.0879, 0.7139, 0.9295], ["O", 0.2671, 0.7758, 0.9047], ["O", 0.5268, 0.0711, 0.7839], ["O", 0.305, 0.7642, 0.8121], ["O", 0.9939, 0.4985, 0.6482], ["Zr", 0.0477, 0.9186, 0.7381], ["O", 0.5042, 0.9938, 0.9627], ["Zr", 0.276, 0.2574, 0.7426], ["Zr", 0.713, 0.4917, 0.7438], ["Zr", 0.8426, 0.5049, 0.8647], ["O", 0.5038, 0.3924, 0.73], ["O", 0.4976, 0.5061, 0.9617], ["Zr", 0.1243, 0.5209, 0.8087], ["O", 0.3447, 0.0081, 0.851], ["O", 0.6772, 0.8532, 0.649], ["O", 0.5447, 0.8609, 0.8539], ["Y", 0.4624, 0.4349, 0.8071], ["O", 0.8189, 0.2331, 0.9017], ["O", 0.9436, 0.5203, 0.9058], ["O", 0.3257, 0.1757, 0.9625], ["O", 0.6522, 0.9605, 0.7032], ["Y", 0.5714, 0.8906, 0.8053], ["O", 0.8275, 0.1891, 0.9613], ["O", 0.1608, 0.3458, 0.6493], ["O", 0.7617, 0.3298, 0.7514], ["O", 0.915, 0.219, 0.6982], ["Zr", 0.9754, 0.6559, 0.6767], ["O", 0.0045, 0.4873, 0.7017], ["Y", 0.4778, 0.7579, 0.9307], ["O", 0.3312, 0.6477, 0.649], ["O", 0.8179, 0.1702, 0.647], ["Y", 0.9815, 0.3193, 0.7445], ["Y", 0.2907, 0.0075, 0.8026], ["O", 0.0121, 0.5212, 0.962], ["Zr", 0.6385, 0.1441, 0.9331], ["O", 0.9999, 0.8253, 0.9112], ["Y", 0.0348, 0.9576, 0.8676], ["Zr", 0.9512, 0.0962, 0.8052], ["Zr", 0.771, 0.0458, 0.8733], ["Y", 0.8352, 0.7295, 0.8057], ["O", 0.259, 0.4392, 0.8127], ["O", 0.9192, 0.4789, 0.8234], ["O", 0.677, 0.8476, 0.9633], ["Zr", 0.9839, 0.357, 0.9316], ["O", 0.9897, 0.0094, 0.6487], ["O", 0.2035, 0.3787, 0.72], ["O", 0.4021, 0.9595, 0.7224], ["O", 0.0088, 0.1579, 0.8496], ["O", 0.6161, 0.2139, 0.6996], ["O", 0.1333, 0.3512, 0.9084], ["Y", 0.7416, 0.2776, 0.8045], ["Zr", 0.8466, 0.861, 0.9347], ["O", 0.6796, 0.3423, 0.6468], ["O", 0.151, 0.8155, 0.649], ["Zr", 0.3286, 0.7606, 0.862], ["O", 0.8355, 0.7248, 0.7512], ["O", 0.7934, 0.8724, 0.8612], ["Zr", 0.1766, 0.4792, 0.6828], ["O", 0.0502, 0.9684, 0.8158], ["O", 0.3508, 0.226, 0.7825], ["O", 0.7734, 0.0803, 0.7529], ["O", 0.6086, 0.6578, 0.8226], ["Y", 0.2169, 0.3723, 0.864], ["O", 0.1627, 0.8359, 0.9648], ["Zr", 0.7087, 0.8557, 0.7405], ["O", 0.8305, 0.6715, 0.961], ["O", 0.609, 0.9742, 0.907], ["O", 0.4185, 0.3678, 0.8519], ["Y", 0.1682, 0.1773, 0.9333]]}, "structure_after_r2scan": {"lattice_angstrom": [[9.228, 5.328, 0.0], [-9.228, 5.328, 0.0], [0.0, 0.0, 44.777]], "sites_fractional": [["Si", 0.9992, 0.4987, 0.6107], ["Si", 0.1651, 0.8316, 0.6124], ["Si", 0.9997, 0.0012, 0.613], ["Si", 0.1664, 0.3322, 0.6126], ["Si", 0.3322, 0.6623, 0.6129], ["Si", 0.3382, 0.1688, 0.6151], ["Si", 0.4999, 0.5043, 0.6128], ["Si", 0.6691, 0.8357, 0.6113], ["Si", 0.4973, 0.9954, 0.6137], ["Si", 0.6683, 0.3337, 0.6108], ["Si", 0.8341, 0.6681, 0.6114], ["Si", 0.8315, 0.1663, 0.611], ["C", 0.1674, 0.6659, 0.5985], ["C", 0.3326, 0.0, 0.5994], ["C", 0.1694, 0.1666, 0.5998], ["C", 0.3325, 0.4982, 0.5981], ["C", 0.4991, 0.8305, 0.5987], ["C", 0.5009, 0.3362, 0.5993], ["C", 0.6673, 0.6679, 0.5983], ["C", 0.8342, 0.0014, 0.5977], ["C", 0.6639, 0.1643, 0.5981], ["C", 0.8342, 0.5011, 0.5973], ["C", 0.0005, 0.8349, 0.5983], ["C", 0.9997, 0.3324, 0.598], ["Si", 0.1671, 0.6666, 0.556], ["Si", 0.333, 0.0003, 0.5566], ["Si", 0.1676, 0.1664, 0.5567], ["Si", 0.3332, 0.4995, 0.556], ["Si", 0.4995, 0.8326, 0.5562], ["Si", 0.4995, 0.3337, 0.5564], ["Si", 0.6665, 0.6667, 0.5559], ["Si", 0.8335, 0.0002, 0.5557], ["Si", 0.6657, 0.1656, 0.5559], ["Si", 0.8336, 0.5003, 0.5554], ["Si", 0.0003, 0.834, 0.556], ["Si", 1.0, 0.3331, 0.5557], ["C", 0.1667, 0.5, 0.5419], ["C", 0.3333, 0.8333, 0.5419], ["C", 0.1667, 1.0, 0.5419], ["C", 0.3333, 0.3333, 0.5419], ["C", 0.5, 0.6667, 0.5419], ["C", 0.5, 0.1667, 0.5419], ["C", 0.6667, 0.5, 0.5419], ["C", 0.8333, 0.8333, 0.5419], ["C", 0.6667, 1.0, 0.5419], ["C", 0.8333, 0.3333, 0.5419], ["C", 0.0, 0.6667, 0.5419], ["C", 0.0, 0.1667, 0.5419], ["Si", 0.1667, 0.5, 0.4996], ["Si", 0.3333, 0.8333, 0.4996], ["Si", 0.1667, 1.0, 0.4996], ["Si", 0.3333, 0.3333, 0.4996], ["Si", 0.5, 0.6667, 0.4996], ["Si", 0.5, 0.1667, 0.4996], ["Si", 0.6667, 0.5, 0.4996], ["Si", 0.8333, 0.8333, 0.4996], ["Si", 0.6667, 1.0, 0.4996], ["Si", 0.8333, 0.3333, 0.4996], ["Si", 0.0, 0.6667, 0.4996], ["Si", 0.0, 0.1667, 0.4996], ["C", 0.1667, 0.6667, 0.4855], ["C", 0.3333, 0.0, 0.4855], ["C", 0.1667, 0.1667, 0.4855], ["C", 0.3333, 0.5, 0.4855], ["C", 0.5, 0.8333, 0.4855], ["C", 0.5, 0.3333, 0.4855], ["C", 0.6667, 0.6667, 0.4855], ["C", 0.8333, 0.0, 0.4855], ["C", 0.6667, 0.1667, 0.4855], ["C", 0.8333, 0.5, 0.4855], ["C", 0.0, 0.8333, 0.4855], ["C", 0.0, 0.3333, 0.4855], ["Si", 0.1667, 0.6667, 0.4433], ["Si", 0.3333, 0.0, 0.4433], ["Si", 0.1667, 0.1667, 0.4433], ["Si", 0.3333, 0.5, 0.4433], ["Si", 0.5, 0.8333, 0.4433], ["Si", 0.5, 0.3333, 0.4433], ["Si", 0.6667, 0.6667, 0.4433], ["Si", 0.8333, 0.0, 0.4433], ["Si", 0.6667, 0.1667, 0.4433], ["Si", 0.8333, 0.5, 0.4433], ["Si", 0.0, 0.8333, 0.4433], ["Si", 0.0, 0.3333, 0.4433], ["C", 1.0, 0.5, 0.4294], ["C", 0.1667, 0.8333, 0.4294], ["C", 0.0, 0.0, 0.4294], ["C", 0.1667, 0.3333, 0.4294], ["C", 0.3333, 0.6667, 0.4294], ["C", 0.3333, 0.1667, 0.4294], ["C", 0.5, 0.5, 0.4294], ["C", 0.6667, 0.8333, 0.4294], ["C", 0.5, 1.0, 0.4294], ["C", 0.6667, 0.3333, 0.4294], ["C", 0.8333, 0.6667, 0.4294], ["C", 0.8333, 0.1667, 0.4294], ["Si", 1.0, 0.5, 0.3871], ["Si", 0.1667, 0.8333, 0.3871], ["Si", 0.0, 0.0, 0.3871], ["Si", 0.1667, 0.3333, 0.3871], ["Si", 0.3333, 0.6667, 0.3871], ["Si", 0.3333, 0.1667, 0.3871], ["Si", 0.5, 0.5, 0.3871], ["Si", 0.6667, 0.8333, 0.3871], ["Si", 0.5, 1.0, 0.3871], ["Si", 0.6667, 0.3333, 0.3871], ["Si", 0.8333, 0.6667, 0.3871], ["Si", 0.8333, 0.1667, 0.3871], ["C", 0.1667, 0.6667, 0.373], ["C", 0.3333, 0.0, 0.373], ["C", 0.1667, 0.1667, 0.373], ["C", 0.3333, 0.5, 0.373], ["C", 0.5, 0.8333, 0.373], ["C", 0.5, 0.3333, 0.373], ["C", 0.6667, 0.6667, 0.373], ["C", 0.8333, 0.0, 0.373], ["C", 0.6667, 0.1667, 0.373], ["C", 0.8333, 0.5, 0.373], ["C", 0.0, 0.8333, 0.373], ["C", 0.0, 0.3333, 0.373], ["H", 0.1667, 0.6667, 0.3491], ["H", 0.3333, 0.0, 0.3491], ["H", 0.1667, 0.1667, 0.3491], ["H", 0.3333, 0.5, 0.3491], ["H", 0.5, 0.8333, 0.3491], ["H", 0.5, 0.3333, 0.3491], ["H", 0.6667, 0.6667, 0.3491], ["H", 0.8333, 0.0, 0.3491], ["H", 0.6667, 0.1667, 0.3491], ["H", 0.8333, 0.5, 0.3491], ["H", 0.0, 0.8333, 0.3491], ["H", 0.0, 0.3333, 0.3491], ["Si", 0.0035, 0.504, 0.9995], ["Si", 0.1674, 0.8346, 0.0009], ["Si", 0.0013, 0.0, 0.0013], ["Si", 0.1607, 0.3301, 0.9997], ["Si", 0.3295, 0.665, 0.9993], ["Si", 0.3347, 0.1688, 0.9987], ["Si", 0.4974, 0.5005, 0.9983], ["Si", 0.6688, 0.8343, 0.9998], ["Si", 0.4988, 0.9965, 0.9999], ["Si", 0.6674, 0.3304, 0.9996], ["Si", 0.8317, 0.6644, 0.9995], ["Si", 0.8331, 0.1697, 0.9994], ["C", 0.1666, 0.6678, 0.0145], ["C", 0.3346, 0.0015, 0.0135], ["C", 0.1672, 0.167, 0.014], ["C", 0.3302, 0.4977, 0.0129], ["C", 0.4997, 0.8308, 0.0135], ["C", 0.502, 0.3352, 0.0129], ["C", 0.6661, 0.6662, 0.0134], ["C", 0.8343, 0.0029, 0.0134], ["C", 0.6655, 0.1644, 0.0138], ["C", 0.834, 0.4995, 0.013], ["C", 0.9981, 0.8314, 0.0141], ["C", 0.9979, 0.3351, 0.0138], ["Si", 0.1666, 0.6665, 0.0563], ["Si", 0.3338, 0.0005, 0.0559], ["Si", 0.1671, 0.1669, 0.0561], ["Si", 0.3328, 0.4994, 0.0556], ["Si", 0.4998, 0.8325, 0.0559], ["Si", 0.5003, 0.3338, 0.0555], ["Si", 0.6663, 0.6662, 0.0558], ["Si", 0.8333, 0.0008, 0.056], ["Si", 0.6664, 0.1662, 0.0561], ["Si", 0.8335, 0.5, 0.0558], ["Si", 0.9993, 0.8325, 0.0562], ["Si", 0.9994, 0.3337, 0.0561], ["C", 0.1667, 0.5, 0.0702], ["C", 0.3333, 0.8333, 0.0702], ["C", 0.1667, 1.0, 0.0702], ["C", 0.3333, 0.3333, 0.0702], ["C", 0.5, 0.6667, 0.0702], ["C", 0.5, 0.1667, 0.0702], ["C", 0.6667, 0.5, 0.0702], ["C", 0.8333, 0.8333, 0.0702], ["C", 0.6667, 1.0, 0.0702], ["C", 0.8333, 0.3333, 0.0702], ["C", 0.0, 0.6667, 0.0702], ["C", 0.0, 0.1667, 0.0702], ["Si", 0.1667, 0.5, 0.1125], ["Si", 0.3333, 0.8333, 0.1125], ["Si", 0.1667, 1.0, 0.1125], ["Si", 0.3333, 0.3333, 0.1125], ["Si", 0.5, 0.6667, 0.1125], ["Si", 0.5, 0.1667, 0.1125], ["Si", 0.6667, 0.5, 0.1125], ["Si", 0.8333, 0.8333, 0.1125], ["Si", 0.6667, 1.0, 0.1125], ["Si", 0.8333, 0.3333, 0.1125], ["Si", 0.0, 0.6667, 0.1125], ["Si", 0.0, 0.1667, 0.1125], ["C", 0.1667, 0.6667, 0.1265], ["C", 0.3333, 0.0, 0.1265], ["C", 0.1667, 0.1667, 0.1265], ["C", 0.3333, 0.5, 0.1265], ["C", 0.5, 0.8333, 0.1265], ["C", 0.5, 0.3333, 0.1265], ["C", 0.6667, 0.6667, 0.1265], ["C", 0.8333, 0.0, 0.1265], ["C", 0.6667, 0.1667, 0.1265], ["C", 0.8333, 0.5, 0.1265], ["C", 0.0, 0.8333, 0.1265], ["C", 0.0, 0.3333, 0.1265], ["Si", 0.1667, 0.6667, 0.1687], ["Si", 0.3333, 0.0, 0.1687], ["Si", 0.1667, 0.1667, 0.1687], ["Si", 0.3333, 0.5, 0.1687], ["Si", 0.5, 0.8333, 0.1687], ["Si", 0.5, 0.3333, 0.1687], ["Si", 0.6667, 0.6667, 0.1687], ["Si", 0.8333, 0.0, 0.1687], ["Si", 0.6667, 0.1667, 0.1687], ["Si", 0.8333, 0.5, 0.1687], ["Si", 0.0, 0.8333, 0.1687], ["Si", 0.0, 0.3333, 0.1687], ["C", 1.0, 0.5, 0.1826], ["C", 0.1667, 0.8333, 0.1826], ["C", 0.0, 0.0, 0.1826], ["C", 0.1667, 0.3333, 0.1826], ["C", 0.3333, 0.6667, 0.1826], ["C", 0.3333, 0.1667, 0.1826], ["C", 0.5, 0.5, 0.1826], ["C", 0.6667, 0.8333, 0.1826], ["C", 0.5, 1.0, 0.1826], ["C", 0.6667, 0.3333, 0.1826], ["C", 0.8333, 0.6667, 0.1826], ["C", 0.8333, 0.1667, 0.1826], ["Si", 1.0, 0.5, 0.2249], ["Si", 0.1667, 0.8333, 0.2249], ["Si", 0.0, 0.0, 0.2249], ["Si", 0.1667, 0.3333, 0.2249], ["Si", 0.3333, 0.6667, 0.2249], ["Si", 0.3333, 0.1667, 0.2249], ["Si", 0.5, 0.5, 0.2249], ["Si", 0.6667, 0.8333, 0.2249], ["Si", 0.5, 1.0, 0.2249], ["Si", 0.6667, 0.3333, 0.2249], ["Si", 0.8333, 0.6667, 0.2249], ["Si", 0.8333, 0.1667, 0.2249], ["C", 0.1667, 0.6667, 0.239], ["C", 0.3333, 0.0, 0.239], ["C", 0.1667, 0.1667, 0.239], ["C", 0.3333, 0.5, 0.239], ["C", 0.5, 0.8333, 0.239], ["C", 0.5, 0.3333, 0.239], ["C", 0.6667, 0.6667, 0.239], ["C", 0.8333, 0.0, 0.239], ["C", 0.6667, 0.1667, 0.239], ["C", 0.8333, 0.5, 0.239], ["C", 0.0, 0.8333, 0.239], ["C", 0.0, 0.3333, 0.239], ["H", 0.1667, 0.6667, 0.2629], ["H", 0.3333, 0.0, 0.2629], ["H", 0.1667, 0.1667, 0.2629], ["H", 0.3333, 0.5, 0.2629], ["H", 0.5, 0.8333, 0.2629], ["H", 0.5, 0.3333, 0.2629], ["H", 0.6667, 0.6667, 0.2629], ["H", 0.8333, 0.0, 0.2629], ["H", 0.6667, 0.1667, 0.2629], ["H", 0.8333, 0.5, 0.2629], ["H", 0.0, 0.8333, 0.2629], ["H", 0.0, 0.3333, 0.2629], ["O", 0.6905, 0.4621, 0.788], ["Zr", 0.4572, 0.193, 0.87], ["O", 0.4873, 0.981, 0.6496], ["Zr", 0.8392, 0.003, 0.6778], ["O", 0.2372, 0.0682, 0.7173], ["Y", 0.335, 0.9815, 0.6812], ["O", 0.6623, 0.2799, 0.8479], ["O", 0.1261, 0.5191, 0.7634], ["O", 0.6745, 0.3229, 0.9627], ["O", 0.6665, 0.6956, 0.9141], ["O", 0.9007, 0.9196, 0.7123], ["O", 0.0987, 0.7809, 0.7068], ["Zr", 0.6153, 0.071, 0.7354], ["O", 0.9734, 0.2673, 0.7929], ["O", 0.3613, 0.1784, 0.6521], ["O", 0.2489, 0.1469, 0.8874], ["Zr", 0.6232, 0.6484, 0.8679], ["Zr", 0.5188, 0.7061, 0.6803], ["O", 0.6874, 0.5025, 0.8833], ["O", 0.3359, 0.6371, 0.706], ["O", 0.3204, 0.6656, 0.9631], ["O", 0.1656, 0.5226, 0.8546], ["O", 0.0002, 0.9935, 0.9644], ["O", 0.7853, 0.4891, 0.6979], ["O", 0.5159, 0.7434, 0.7615], ["O", 0.1621, 0.8367, 0.767], ["O", 0.5489, 0.2227, 0.9103], ["O", 0.7974, 0.8679, 0.7892], ["Y", 0.6405, 0.4678, 0.9336], ["O", 0.9297, 0.6798, 0.8505], ["O", 0.5038, 0.5211, 0.6502], ["O", 0.0741, 0.1006, 0.7612], ["O", 0.6127, 0.6371, 0.7083], ["O", 0.4166, 0.5923, 0.8818], ["Y", 0.3022, 0.729, 0.7494], ["O", 0.8414, 0.6692, 0.6481], ["O", 0.9303, 0.0122, 0.9062], ["O", 0.1316, 0.3122, 0.9635], ["Zr", 0.8017, 0.3012, 0.6798], ["O", 0.7651, 0.0655, 0.8269], ["Y", 0.5423, 0.3777, 0.6794], ["Zr", 0.1081, 0.7032, 0.9301], ["O", 0.2823, 0.7552, 0.9034], ["O", 0.5304, 0.0364, 0.7823], ["O", 0.3127, 0.7309, 0.8125], ["O", 0.9941, 0.4961, 0.6484], ["Zr", 0.0544, 0.8892, 0.7376], ["O", 0.5089, 0.9926, 0.9632], ["Zr", 0.2771, 0.2302, 0.7426], ["Zr", 0.7143, 0.4645, 0.7438], ["Zr", 0.8543, 0.4798, 0.8653], ["O", 0.5039, 0.3648, 0.7312], ["O", 0.5002, 0.5081, 0.9615], ["Zr", 0.1272, 0.4903, 0.8082], ["O", 0.3501, 0.999, 0.8495], ["O", 0.6781, 0.8435, 0.6486], ["O", 0.5547, 0.8346, 0.8542], ["Y", 0.4683, 0.4172, 0.8056], ["O", 0.8275, 0.2167, 0.9013], ["O", 0.9655, 0.5082, 0.9056], ["O", 0.332, 0.1765, 0.9627], ["O", 0.639, 0.8953, 0.7042], ["Y", 0.5837, 0.8644, 0.805], ["O", 0.8313, 0.1842, 0.9616], ["O", 0.162, 0.3369, 0.6491], ["O", 0.7642, 0.3016, 0.7513], ["O", 0.8442, 0.1657, 0.7043], ["Zr", 0.9751, 0.6476, 0.6749], ["O", 0.0049, 0.4486, 0.7017], ["Y", 0.485, 0.7339, 0.9307], ["O", 0.3295, 0.6454, 0.6498], ["O", 0.8285, 0.1663, 0.6482], ["Y", 0.9854, 0.2911, 0.744], ["Y", 0.3, 0.9866, 0.8014], ["O", 0.0165, 0.5132, 0.962], ["Zr", 0.6449, 0.1284, 0.9329], ["O", 0.0125, 0.8095, 0.9122], ["Y", 0.0461, 0.9374, 0.8677], ["Zr", 0.9587, 0.0695, 0.8051], ["Zr", 0.7781, 0.0219, 0.8738], ["Y", 0.8505, 0.7043, 0.806], ["O", 0.2592, 0.406, 0.8122], ["O", 0.9249, 0.4547, 0.8227], ["O", 0.6818, 0.8384, 0.9629], ["Zr", 0.9924, 0.3464, 0.9312], ["O", 0.9851, 0.0037, 0.6493], ["O", 0.1917, 0.3367, 0.7172], ["O", 0.4131, 0.9309, 0.7231], ["O", 0.0174, 0.1331, 0.8492], ["O", 0.6008, 0.1957, 0.6989], ["O", 0.14, 0.3343, 0.9081], ["Y", 0.7459, 0.2498, 0.8044], ["Zr", 0.853, 0.8427, 0.9351], ["O", 0.6798, 0.3396, 0.6473], ["O", 0.1537, 0.8167, 0.6493], ["Zr", 0.3357, 0.7211, 0.8616], ["O", 0.8419, 0.6989, 0.7513], ["O", 0.8044, 0.8493, 0.8613], ["Zr", 0.1821, 0.4658, 0.6829], ["O", 0.0585, 0.943, 0.816], ["O", 0.3554, 0.2023, 0.7826], ["O", 0.7598, 0.0296, 0.7555], ["O", 0.6222, 0.6345, 0.8226], ["Y", 0.2235, 0.3414, 0.8638], ["O", 0.1653, 0.8309, 0.9646], ["Zr", 0.7124, 0.8151, 0.7417], ["O", 0.8272, 0.6597, 0.9618], ["O", 0.6196, 0.9553, 0.9079], ["O", 0.4338, 0.3526, 0.8506], ["Y", 0.1702, 0.163, 0.9333]]}, "definitions": "The barrier for holes is the channel's valence edge less the insulator's, and that for electrons is the insulator's conduction edge less the channel's. By our own rule, the glass's valence edge passes over one filled level for every 20 anions, which in oxides usually puts it 0.2 to 0.7 eV under the highest, and with nitrogen can put it further. Its conduction edge passes over up to as many empty levels that are spread over fewer than ten atoms.", "run_times": ["r²SCAN and HSE06 on the channel's crystal (8 atoms): 8 s on 16 vCPUs (Intel Xeon).", "melt, quench and vibrations of the glass with PET-MAD, 6 runs (98 atoms): 1,517 to 1,562 s each on 4 vCPUs (AMD EPYC).", "r²SCAN relaxation of the glass in the DFT code, 6 runs (98 atoms): 111 to 409 s each on 16 vCPUs (AMD EPYC).", "levels of the glass in the DFT code, once with HSE06 and twice with dielectric-dependent PBE0, 6 runs (98 atoms): 197 to 481 s each on 16 vCPUs (AMD EPYC, Intel Xeon).", "melt and quench of the insulator on the channel with PET-MAD, 10 runs (278 atoms): 1,093 to 1,462 s each on 16 vCPUs (AMD EPYC).", "r²SCAN relaxation of the stack in the DFT code, 10 runs (374 atoms): 188 to 637 s each on 16 vCPUs (AMD EPYC, Intel Xeon)."]}